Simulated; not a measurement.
{"formula": "LaNiTeO6", "space_group": "C2", "property": "piezoelectric response", "method": {"name": "r²SCAN+U (U = 2.4 eV on Ni), from the Berry phases and stresses of strained cells, the Born charges and the vibrations at Γ, at 0 K, with those charges from Berry phases, and with the electronic permittivity in HSE06, in its magnetic order", "program": "dft", "known_error": "In our tests of r²SCAN on three crystals like wurtzite, d₃₃ was 2 to 20% from the measured one, and a soft crystal's coefficients, or those whose electrons' and atoms' parts largely cancel, can be much further off; none of those tests was on a magnet."}, "notes": ["Perturbation theory here doesn't take r²SCAN with spin, so the electronic permittivity, on which k² and g rest in part, is HSE06's. In our tests HSE06's electronic permittivity was 5% below the measured one in MnO, and 7 to 25% below PBEsol+U's in four oxides.", "The coefficients are the independent ones of one domain, in Voigt's notation, with x along a and y in the plane of a and b. e is for a held strain, and d for a free crystal. Both change sign in the inverted crystal.", "The values leave out spin–orbit coupling.", "The remaining notes are on the crystal's structure and ground state.", "In our tests on oxides, the gap in r²SCAN with a U missed measured ones by 0.5 eV on average, and was about as often too wide as too narrow.", "r²SCAN+U can choose the wrong magnetic order, or give one to a crystal that really has none."], "caution": "The crystal's structure or ground state is in some doubt; see the notes after the results.", "structure": {"cell": {"a": 5.211, "b": 8.67, "c": 5.25, "beta": 91.53}, "sites": [["La", "2a", 0, 0, 0], ["Ni", "2b", 0, 0.6725, 0.5], ["Te", "2b", 0, 0.336, 0.5], ["O", "4c", 0.1257, 0.509, 0.7034], ["O", "4c", 0.1738, 0.1968, 0.7231], ["O", "4c", 0.1887, 0.8226, 0.6947]], "relaxed_in": "r²SCAN+U (U = 2.4 eV on Ni)", "starting_structure": "a calculated one from the Alexandria database"}, "values": {"largest_longitudinal_e_C_per_m2": 0.61, "largest_longitudinal_d_pC_per_N": 7.5, "largest_shear_d_pC_per_N": 17.0, "size_of_hydrostatic_d_pC_per_N": 1.8, "largest_longitudinal_g_mV_m_per_N": 46.3, "largest_thickness_coupling_k2_percent": 1.0, "largest_shear_thickness_coupling_k2_percent": 5.2, "largest_clamped_film_e31f_C_per_m2": 1.06, "largest_harvesting_figure_GPa": 7.5, "e_C_per_m2": {"e14": -0.19, "e16": -0.62, "e21": -0.32, "e22": 0.61, "e23": 0.34, "e25": 0.33, "e34": -0.02, "e36": 0.15}, "d_pC_per_N": {"d14": -10.4, "d16": -16.3, "d21": -5.4, "d22": 5.1, "d23": 2.1, "d25": 9.9, "d34": 1.0, "d36": 3.2}, "elastic_constants_GPa": {"C11": 238, "C12": 110, "C13": 96.0, "C22": 255, "C23": 94.0, "C33": 191, "C44": 58.1, "C55": 60.9, "C66": 54.4, "C15": 20.8, "C25": -30.9, "C35": -2.3, "C46": -25.3}}, "ground_state": {"method": "r²SCAN+U", "program": "dft", "energy_above_hull_meV_per_atom": 0, "magnetic_order": "ferromagnetic", "kind_of_order_is_decided_in_this_method": false}, "notes_on_the_results": {"notes": ["The longitudinal e is largest in size along b, at +0.61 C/m². Of that, −0.24 comes from the electrons with the atoms held, and +0.85 from the atoms' shifts, to which the vibration at 117 cm⁻¹ (65% La, 15% O and 13% Te, by kinetic energy) gives +0.66.", "A plate's most nearly longitudinal thickness vibration has a coupling k² of up to 1.0%, with the plate's normal along b. Along it, the static permittivity with the cell held is 15.4, and the stiffness against stretching is 255 GPa. A shear thickness vibration's k² is up to 5.2%, with the normal along (x, y, z) = (0.95, 0.00, 0.33). Its motion is along (x, y, z) = (0.00, 1.00, 0.00), with an e of 0.57 C/m² in size and a stiffness at zero field of 39.2 GPa. The static permittivity along that normal is 17.1.", "In a film that its substrate holds in the plane, the transverse coefficient e₃₁,f, which is the charge on its faces for a stretch in the plane, is up to 1.06 C/m² in size, with the film's normal along (x, y, z) = (−0.84, 0.52, 0.18). With that normal, e₃₁,f is +1.06 C/m² for a stretch along (x, y, z) = (0.55, 0.75, 0.38), against +0.27 for one across that. Of the +1.06, +0.18 comes from the electrons with the atoms held, and +0.88 from the atoms' shifts. The harvesting figure e₃₁,f²/ε is up to 7.5 GPa, with the normal along (x, y, z) = (−0.81, 0.53, 0.24), where the film's relative permittivity is 17.0.", "In size, the largest longitudinal d is 7.5 pC/N, along (x, y, z) = (0.85, 0.52, −0.05). The largest voltage coefficient g of a plate with electrodes on its faces, which is d over the free crystal's permittivity, both along its normal, is 46.3 mV m/N, along (x, y, z) = (0.84, 0.53, −0.04). The largest shear coefficient of any cut is 17.0 pC/N in size, with the field along (x, y, z) = (0.98, 0.00, 0.20), and the shear in a plane that contains the field. The hydrostatic coefficient, which is the polarisation that an equal pressure on all sides gives, is 1.8 pC/N in size. For a field along the polar axis, in whichever sense gives the larger result, the least of the three principal strain coefficients is −5.1 pC/N.", "For comparison, the crystal was relaxed again and calculated wholly in PBEsol, with a U of 6.2 eV on Ni. Its volume there is 0.5% smaller. Its gap on the k-mesh is then 0.59 eV. That gives a largest longitudinal e of 0.61 C/m² and d of 9.1 pC/N. That relaxation, and any run in PBEsol with phonons or Berry phases, count in this record's times, but not in its values.", "The remaining notes are on the crystal's structure and ground state.", "The magnetic order is undecided, since the lowest states are too close to rank with confidence.", "The gap depends on the order: in r²SCAN+U and on the same k-points, another state, with opposed spins and no net moment, has a gap that is 0.11 eV wider."]}, "run_times": {"this_property": ["r²SCAN+U finite-difference Γ-point phonons with their ground state (9 atoms, 180 k-points, spin-polarised): 5.2 min on 16 vCPUs (Intel Xeon).", "r²SCAN+U single point with Berry-phase polarisation, 40 runs (9 atoms, spin-polarised): from 15 s (7×7×7 k-mesh) to 98 s (448 k-points) on 16 vCPUs, summing to 20 min.", "HSE06 single point (9 atoms, 72 k-points, spin-polarised): 28 min on 16 vCPUs (Intel Xeon).", "HSE06 DFPT permittivity and Born charges with their ground state (9 atoms, 72 k-points, further k-points of its own for the field's response, spin-polarised): 2.8 min on 32 vCPUs (AMD EPYC).", "PBEsol+U single point, 5 runs (9 atoms, spin-polarised): from 8 s (45 k-points, light settings) to 33 s (384 k-points) on 4 vCPUs (AMD EPYC), summing to 79 s.", "PBEsol+U search for the lowest filling of the orbitals, 2 runs (9 atoms, 3×3×3 k-mesh, spin-polarised, light settings): 6 to 24 s each on 4 vCPUs (AMD EPYC).", "PBEsol+U relaxation, 2 runs (9 atoms, spin-polarised): 16 s (300 k-points, 2 steps) and 19 s (180 k-points, 8 steps) on 16 vCPUs (AMD EPYC).", "PBEsol+U single point with band energies (9 atoms, 300 k-points, bands at 301 k-points, spin-polarised): 27 s on 16 vCPUs (AMD EPYC).", "PBEsol+U single point with band energies, 2 runs (9 atoms, 300 k-points, spin-polarised): 23 s (bands at 15 k-points) and 36 s (bands at 39 k-points) on 4 vCPUs (AMD EPYC).", "PBEsol+U DFPT Γ-point phonons, permittivity and Born charges with their ground state (9 atoms, 300 k-points, further k-points of its own for the field's response, spin-polarised): 99 s on 16 vCPUs (AMD EPYC).", "PBEsol+U single point with Berry-phase polarisation, 9 runs (9 atoms, 9×9×9 k-mesh, spin-polarised): 18 to 36 s each on 16 vCPUs (AMD EPYC), summing to 4.0 min.", "Together these used 17 vCPU-hours."]}}